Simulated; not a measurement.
{"property": "formation energy and charge levels of a defect in a 2D semiconductor or insulator", "host": "monolayer WSe₂ (2H)", "formula": "WSe2", "defect": "Cu on a site of W beside a vacancy on a site of Se", "symbol": "Cu_W–v_Se", "series": ["Atoms on a site of W, beside a vacancy on a site of Se, in monolayer WSe₂, with what is put in changing", "Monolayers with Cu on the site of a cation beside a vacancy on the site of an anion, with the host changing"], "method": "Plane-wave PAW DFT in our DFT code, on a free-standing monolayer that repeats only in its plane, with no symmetry and no vibrations. r²SCAN+rVV10 made 107 rough relaxations in a cell of 48 sites at one k-point, from different sites, remade bonds, random moves and net spins, and from the lowest neutral shapes among 120 relaxations in a learned potential. The search had no starts from the learned potential PET-MAD. In 3,051 other cases its starts gave a neutral form over 0.1 eV (4% of a typical gap) below the other first starts' in 1.0%, and such a form of another defect in 2.4%. That test covered only neutral states. r²SCAN+rVV10 relaxed the lowest few at each charge in the main cell of 108 sites at Γ, and HSE06, which has no dispersion here, relaxed the lowest few of those, and each charge's shape at the next. r²SCAN+rVV10 also tried HSE06's lowest. rev-vdW-DF2 relaxed only r²SCAN+rVV10's lowest, or failing that HSE06's. Each of these three functionals has its own lattice, which is held. Forces were brought under 0.025 eV/Å. The charges from −2 to +2 were tried. The screened hybrid is a single point on HSE06's structure. It is r²SCAN with a share of exact exchange that follows the sheet's calculated screening, from 6% at short range to 100% at long range. Spin–orbit coupling is only in the values that name it, which are single points with any moment along the normal. Each listed charge's lowest state in the main cell was tested by our DFT code's search for lower electronic states. A charged cell is corrected to a lone defect by our own form of the dielectric-slab correction (after Komsa and others, Phys. Rev. X 4, 031044), with r²SCAN+rVV10's static polarisabilities and the far atoms' potentials.", "lab_check_and_known_error": "This kind missed its lab check for levels, sites and ionisation energies, and passed it for the type of doping. The levels were measured by tunnelling in Mo and W dichalcogenides on substrates, while these sheets are free, and are themselves uncertain by 0.1 to 0.35 eV. With spin–orbit shifts added, HSE06's one-electron levels missed 21 measured depths by 0.30 eV on average (14% of the gap, against a mark of 10%), mostly by being shallower, and ordered 87% of clearly different pairs rightly. Its charge transition levels missed 12 by 0.29 eV (15%), the screened hybrid's by 0.27 (14%), and both ordered only 55% rightly. HSE06 had the measured type of doping in 24 of 26 cases, and the site, shape or spin in 10 of 14, some of them measured on thicker crystals, and two hosts' ionisation energies missed by 3% on average. Before doubtful measurements were set aside those were 25 of 29, 10 of 15 and, for three hosts, 6%. No formation energy was checked against a measurement. In r²SCAN+rVV10, and mostly in Mo and W dichalcogenides, a cell about twice as large moved formation energies and levels by 0.02 eV on average (under 1% of the mean energy or gap), though a shallow carrier's can move by 0.2. In that functional VASP repeated 49 formation energies to 0.02 eV on average (0.7% of their mean size), and 99 levels to under 0.01 eV (0.3% of the gap). In 59 cases from across this kind, a search with three times the starts found an HSE06 state that was over 0.1 eV lower (4% of a typical gap) at 10 of 195 charges, by up to 0.85 eV, though at none in a Mo or W dichalcogenide.", "definitions": "A defect counts as named while its guests stay near their sites and no other atom leaves its own by most of a bond. Other defects of the same atoms, such as swaps, weren't searched in full. Charge transition levels are thermodynamic, between the lowest shapes and spins found at each charge, and include the weakly screened energy of charging a sheet in vacuum. Of the band gaps, only the screened hybrid's and G₀W₀'s have that energy too, so a level just beyond another method's edge (a negative depth) can be inside a free sheet's gap. The screened hybrid's depths can be a few tenths of an eV too large, as its gap is mostly wider than G₀W₀'s and lacks spin–orbit coupling. A substrate or a dielectric would narrow the gap, and make donors and acceptors shallower. A carrier spreads over the cell if its mean weight on the outer half of the atoms is over 60% of that on all. A charge that is only such a carrier isn't counted, and a method that doesn't hold a charge has no value for its levels. A defect that is positive at mid-gap acts as a donor, and one that is negative as an acceptor, while a neutral one may still be a deep trap. There two charges are given where a level lies within 0.1 eV, and a neutral defect's spread carrier counts as given up. The screening length is 2π times the in-plane polarisability. One-electron levels are Kohn–Sham eigenvalues above that method's valence band, aligned by the far atoms with no charge correction. They're among the ten bands on either side of the last filled one, less those that spread over the cell. Without spin or spin–orbit coupling each holds two electrons. HSE06's solid reservoirs have r²SCAN+rVV10's cells, which are scaled to its own minimum unless they hold layers, chains or molecules. In a limit that is rich in one of the host's elements, the monolayer sets the other's, and no further compound is considered. A method in which the monolayer is unstable against its elements has no such limits. Heights count from the bent sheet, and nearest atoms are in Å from the defect's middle, with z along the normal. Moments are Hirshfeld's. A small v is a vacancy.", "notes": ["Cu_W–v_Se(+1) has opposed moments in HSE06, which favours them, so it may be a broken-symmetry stand-in for the true spin state. Its largest moment is 0.4 μB there, and 0.4 in r²SCAN+rVV10.", "Cu_W–v_Se(+1) ended with other moments in r²SCAN+rVV10 with spin–orbit coupling than it started with.", "In HSE06 the level to the charge +2 lies well inside the valence band, and isn't listed.", "In the screened hybrid the charge -2 is stable over less than 0.15 eV, which is within the method's error."], "host_values": {"lattice_constants_Å": {"HSE06": [3.287], "r²SCAN+rVV10": [3.299], "rev-vdW-DF2": [3.304]}, "bonds_in_HSE06_Å": {"W–Se": [2.52]}, "band_gap_eV": {"HSE06": 2.08, "screened hybrid": 2.58, "r²SCAN+rVV10": 1.7, "rev-vdW-DF2": 1.6, "r²SCAN+rVV10 with spin–orbit coupling": 1.41, "G₀W₀ from r²SCAN, on HSE06's structure": 2.35}, "valence_band_from_the_vacuum_eV": {"HSE06": -5.47, "screened hybrid": -5.77, "r²SCAN+rVV10": -5.34, "rev-vdW-DF2": -5.31, "r²SCAN+rVV10 with spin–orbit coupling": -5.09}, "static_screening_length_in_r²SCAN+rVV10_Å": 44.1, "formation_energy_eV_per_formula_unit": {"HSE06": -1.94, "r²SCAN+rVV10": -1.62, "rev-vdW-DF2": -1.48}}, "formation_energy_when_neutral_eV": {"from fcc Cu, bcc W and solid Se (P3_121)": {"HSE06": 6.23, "r²SCAN+rVV10": 5.92, "rev-vdW-DF2": 5.81}, "on the two limits": "They are lower bounds, since a guest's own compounds with the host's elements may form first, which can raise them by several eV.", "W-rich, with Cu from fcc Cu": {"HSE06": 5.26, "r²SCAN+rVV10": 5.11, "rev-vdW-DF2": 5.07}, "Se-rich, with Cu from fcc Cu": {"HSE06": 4.29, "r²SCAN+rVV10": 4.3, "rev-vdW-DF2": 4.33}}, "energy_to_part_it_into_its_two_neutral_defects_eV": {"HSE06": 1.62, "r²SCAN+rVV10": 1.56, "rev-vdW-DF2": 1.37}, "charge_with_the_Fermi_level_at_mid_gap": {"HSE06": "0", "screened hybrid": "0", "r²SCAN+rVV10": "0", "rev-vdW-DF2": "0"}, "charges_stable_within_the_gap": {"HSE06": [1, 0, -1], "screened hybrid": [1, 0, -1, -2]}, "charge_transition_levels": [{"transition": "(+1/0)", "from_the_vacuum_eV": {"HSE06": -5.25, "screened hybrid": -5.28, "r²SCAN+rVV10": -5.26, "rev-vdW-DF2": -5.24, "r²SCAN+rVV10 with spin–orbit coupling": -5.2}, "above_the_valence_band_eV": {"HSE06": 0.22, "screened hybrid": 0.49, "r²SCAN+rVV10": 0.08, "rev-vdW-DF2": 0.08, "r²SCAN+rVV10 with spin–orbit coupling": -0.11}, "below_the_conduction_band_eV": {"HSE06": 1.85, "screened hybrid": 2.09, "r²SCAN+rVV10": 1.62, "rev-vdW-DF2": 1.52, "r²SCAN+rVV10 with spin–orbit coupling": 1.52}}, {"transition": "(0/-1)", "from_the_vacuum_eV": {"HSE06": -4.25, "screened hybrid": -4.27, "r²SCAN+rVV10": -4.29, "rev-vdW-DF2": -4.37, "r²SCAN+rVV10 with spin–orbit coupling": -4.28}, "above_the_valence_band_eV": {"HSE06": 1.22, "screened hybrid": 1.5, "r²SCAN+rVV10": 1.05, "rev-vdW-DF2": 0.95, "r²SCAN+rVV10 with spin–orbit coupling": 0.81}, "below_the_conduction_band_eV": {"HSE06": 0.85, "screened hybrid": 1.08, "r²SCAN+rVV10": 0.65, "rev-vdW-DF2": 0.65, "r²SCAN+rVV10 with spin–orbit coupling": 0.6}}, {"transition": "(-1/-2)", "from_the_vacuum_eV": {"HSE06": -3.29, "screened hybrid": -3.31, "r²SCAN+rVV10": -3.34, "rev-vdW-DF2": -3.41, "r²SCAN+rVV10 with spin–orbit coupling": -3.32}, "above_the_valence_band_eV": {"HSE06": 2.18, "screened hybrid": 2.46, "r²SCAN+rVV10": 2.01, "rev-vdW-DF2": 1.91, "r²SCAN+rVV10 with spin–orbit coupling": 1.76}, "below_the_conduction_band_eV": {"HSE06": -0.11, "screened hybrid": 0.12, "r²SCAN+rVV10": -0.31, "rev-vdW-DF2": -0.31, "r²SCAN+rVV10 with spin–orbit coupling": -0.35}}], "agreement_of_the_methods": "HSE06, r²SCAN+rVV10 and rev-vdW-DF2 agree on the sign of the formation energy from the elements, and span 0.42 eV, or 7% of the largest. HSE06, screened hybrid, r²SCAN+rVV10 and rev-vdW-DF2 agree on its charge at mid-gap. From the vacuum, the 4 functionals' (+1/0) levels span 0.04 eV, or 2% of HSE06's gap. From the vacuum, the 4 functionals' (0/-1) levels span 0.12 eV, or 6% of HSE06's gap. From the vacuum, the 4 functionals' (-1/-2) levels span 0.12 eV, or 6% of HSE06's gap.", "states": [{"charge": 1, "method": "HSE06", "net_spin_μB": 2, "structure": "One Cu lies 0.10 Å along the normal and 0.44 Å sideways from a site of W, with 5 Se at 2.42 (×2), 2.44 (×2) and 2.58 Å and 4 W at 3.00 (×2) and 3.37 (×2) Å. A site of Se is empty, and around it W–W is 3.14 Å, against 3.29 Å in the perfect sheet. The two sites are 2.52 Å apart.", "largest_moments_μB": ["W 0.41", "W -0.38", "Cu 0.36", "W 0.31", "W 0.29", "Se 0.22", "Se 0.20"], "Bader_charges_e": ["Cu +0.44"], "one_electron_levels_in_the_gap_eV": {"HSE06": ["0.15: up, filled, 62% on W, 33% on Se, 5% on Cu", "0.83: up, empty, 64% on W, 34% on Se", "1.21: up, empty, 63% on W, 33% on Se", "1.79: up, empty, 73% on W, 26% on Se", "2.03: up, empty, 62% on W, 37% on Se", "0.89: down, empty, 63% on W, 34% on Se", "1.02: down, empty, 59% on W, 36% on Se, 6% on Cu", "1.29 (×2): down, empty, 49% on Se, 36% on W, 16% on Cu", "1.86: down, empty, 71% on W, 28% on Se"], "r²SCAN+rVV10 with spin–orbit coupling": ["0.01: filled", "0.28: empty", "0.33: empty", "0.49: empty", "0.60: empty", "0.64: empty", "0.70: empty", "1.16: empty", "1.23: empty", "1.37: empty"]}, "charge_correction_eV": 0.72, "nearest_atoms": ["Cu 0.00 -1.17 -0.16", "Se 0.00 1.04 -1.49", "Se 1.65 -1.66 1.54", "Se -1.65 -1.66 1.55", "Se -1.74 -1.77 -1.76", "Se 1.74 -1.77 -1.76", "W 1.57 2.31 -0.15", "W -1.57 2.32 -0.15", "W -1.68 -3.65 -0.05", "W 1.69 -3.65 -0.05", "Se -3.11 1.18 1.54", "Se 3.12 1.18 1.55", "Se 1.59 4.03 1.64", "Se -1.59 4.03 1.64", "W 3.34 -0.77 -0.07", "W -3.34 -0.77 -0.07", "Se 0.00 -4.57 -1.69", "Se 0.00 -4.53 1.62"], "next_states_found": [{"higher_by_eV": {"HSE06": 0.07}, "net_spin_μB": 0, "structure": "One Cu lies 0.10 Å along the normal and 0.44 Å sideways from a site of W, with 5 Se at 2.42 (×2), 2.44 (×2) and 2.59 Å and 4 W at 3.01 (×2) and 3.37 (×2) Å. A site of Se is empty, and around it W–W is 3.14 Å, against 3.29 Å in the perfect sheet. The two sites are 2.52 Å apart. Its moments are opposed (a broken-symmetry state), so this isn't a true gap between multiplets."}, {"higher_by_eV": {"HSE06": 0.12}, "net_spin_μB": 0, "structure": "One Cu lies 0.26 Å along the normal and 0.38 Å sideways from a site of W, with 4 Se at 2.36 (×2), 2.47 and 2.53 Å and 4 W at 3.00, 3.06, 3.34 and 3.41 Å. From it, that site's other neighbours are 1 Se at 3.29 Å. A site of Se is empty, and around it W–W is 3.10 Å, against 3.29 Å in the perfect sheet. The two sites are 2.52 Å apart."}]}, {"charge": 0, "method": "HSE06", "net_spin_μB": 3, "structure": "One Cu lies 0.10 Å along the normal and 0.49 Å sideways from a site of W, with 5 Se at 2.42 (×4) and 2.57 Å and 4 W at 2.96 (×2) and 3.39 (×2) Å. A site of Se is empty, and around it W–W is 3.18 Å, against 3.29 Å in the perfect sheet. The two sites are 2.52 Å apart.", "largest_moments_μB": ["Cu 0.40", "W 0.30", "W 0.29", "W 0.26", "W 0.26", "Se 0.23", "Se 0.23"], "Bader_charges_e": ["Cu +0.45"], "one_electron_levels_in_the_gap_eV": {"HSE06": ["0.28: up, filled, 58% on W, 35% on Se, 7% on Cu", "0.32: up, filled, 64% on W, 34% on Se", "1.34: up, empty, 63% on W, 34% on Se", "1.85: up, empty, 76% on W, 23% on Se", "0.09: down, filled, 70% on W, 29% on Se", "1.15: down, empty, 62% on W, 35% on Se", "1.21: down, empty, 54% on W, 38% on Se, 8% on Cu", "1.48: down, empty, 65% on Se, 26% on Cu, 9% on W", "1.51: down, empty, 65% on W, 31% on Se, 5% on Cu", "2.03: down, empty, 75% on W, 25% on Se"], "r²SCAN+rVV10 with spin–orbit coupling": ["0.07: filled", "0.21: filled", "0.52: empty", "0.67: empty", "0.76 (×2): empty", "0.88: empty", "1.25: empty", "1.35: empty", "1.41: empty"]}, "nearest_atoms": ["Cu 0.00 -1.19 -0.15", "Se 0.00 1.03 -1.45", "Se -1.66 -1.62 1.55", "Se 1.66 -1.62 1.55", "Se 1.75 -1.73 -1.76", "Se -1.75 -1.73 -1.76", "W -1.59 2.28 -0.14", "W 1.59 2.28 -0.14", "W 1.70 -3.61 -0.05", "W -1.70 -3.61 -0.05", "Se 3.15 1.21 1.56", "Se -3.15 1.21 1.57", "Se -1.59 4.04 1.63", "Se 1.59 4.04 1.63", "W 3.35 -0.71 -0.08", "W -3.35 -0.71 -0.08", "Se 0.00 -4.53 -1.69", "Se 0.00 -4.48 1.61"], "next_states_found": [{"higher_by_eV": {"HSE06": 0.09}, "net_spin_μB": 1, "structure": "One Cu lies 0.11 Å along the normal and 0.51 Å sideways from a site of W, with 5 Se at 2.40 (×2), 2.44 (×2) and 2.59 Å and 4 W at 2.95 (×2) and 3.40 (×2) Å. A site of Se is empty, and around it W–W is 3.16 Å, against 3.29 Å in the perfect sheet. The two sites are 2.52 Å apart."}]}, {"charge": -1, "method": "HSE06", "net_spin_μB": 2, "structure": "One Cu lies 0.11 Å along the normal and 0.60 Å sideways from a site of W, with 5 Se at 2.40 (×2), 2.43 (×2) and 2.58 Å and 4 W at 2.88 (×2) and 3.43 (×2) Å. A site of Se is empty, and around it W–W is 3.30 Å, against 3.29 Å in the perfect sheet. The two sites are 2.52 Å apart.", "largest_moments_μB": ["Cu 0.40", "W 0.28", "W 0.28", "Se 0.19", "Se 0.19", "Se 0.19", "Se 0.19"], "Bader_charges_e": ["Cu +0.46"], "one_electron_levels_in_the_gap_eV": {"HSE06": ["0.16: up, filled, 69% on W, 30% on Se", "0.21: up, filled, 76% on Se, 14% on Cu, 11% on W", "0.53 (×2): up, filled, 58% on W, 36% on Se, 5% on Cu", "1.61: up, empty, 62% on W, 35% on Se", "2.02: up, empty, 78% on W, 21% on Se", "0.16: down, filled, 69% on W, 30% on Se", "0.64: down, filled, 63% on W, 34% on Se", "1.43: down, empty, 53% on W, 38% on Se, 9% on Cu", "1.62: down, empty, 63% on W, 34% on Se", "1.67: down, empty, 63% on Se, 27% on Cu, 10% on W", "2.06: down, empty, 75% on W, 24% on Se"], "r²SCAN+rVV10 with spin–orbit coupling": ["0.02: filled", "0.19: filled", "0.30: filled", "0.41 (×2): filled", "0.82: empty", "0.92: empty", "1.01 (×2): empty", "1.36: empty", "1.40: empty"]}, "charge_correction_eV": 0.75, "nearest_atoms": ["Cu 0.00 -1.25 -0.16", "Se 0.00 1.03 -1.36", "Se 1.67 -1.56 1.53", "Se -1.67 -1.56 1.53", "Se 1.77 -1.67 -1.76", "Se -1.77 -1.67 -1.76", "W -1.65 2.26 -0.12", "W 1.65 2.26 -0.11", "W 1.74 -3.54 -0.05", "W -1.74 -3.54 -0.05", "Se 3.21 1.26 1.60", "Se -3.21 1.26 1.60", "Se -1.61 4.06 1.63", "Se 1.61 4.06 1.63", "W 3.37 -0.61 -0.08", "W -3.37 -0.61 -0.08", "Se 0.00 -4.44 -1.67", "Se 0.00 -4.40 1.59"], "next_states_found": [{"higher_by_eV": {"HSE06": 0.04}, "net_spin_μB": 2, "structure": "One Cu lies 0.26 Å along the normal and 0.44 Å sideways from a site of W, with 4 Se at 2.34, 2.36, 2.51 and 2.57 Å and 4 W at 2.96 (×2), 3.34 and 3.42 Å. From it, that site's other neighbours are 1 Se at 3.29 Å. A site of Se is empty, and around it W–W is 3.12 Å, against 3.29 Å in the perfect sheet. The two sites are 2.52 Å apart."}, {"higher_by_eV": {"HSE06": 0.09}, "net_spin_μB": 0, "structure": "One Cu lies 0.10 Å along the normal and 0.60 Å sideways from a site of W, with 5 Se at 2.39 (×2), 2.42 (×2) and 2.59 Å and 4 W at 2.90 (×2) and 3.43 (×2) Å. A site of Se is empty, and around it W–W is 3.29 Å, against 3.29 Å in the perfect sheet. The two sites are 2.52 Å apart. Its moments are opposed (a broken-symmetry state), so this isn't a true gap between multiplets."}]}, {"charge": -2, "method": "HSE06", "net_spin_μB": 1, "structure": "One Cu lies 0.09 Å along the normal and 0.71 Å sideways from a site of W, with 5 Se at 2.38 (×2), 2.41 (×2) and 2.73 Å and 4 W at 2.80 (×2) and 3.43 (×2) Å. A site of Se is empty, and around it W–W is 3.21 Å, against 3.29 Å in the perfect sheet. The two sites are 2.52 Å apart.", "largest_moments_μB": ["Cu 0.34", "Se 0.15", "Se 0.15", "Se 0.14", "Se 0.14"], "Bader_charges_e": ["Cu +0.45"], "one_electron_levels_in_the_gap_eV": {"HSE06": ["0.25: up, filled, 70% on W, 30% on Se", "0.49: up, filled, 76% on Se, 14% on Cu, 10% on W", "0.79 (×2): up, filled, 58% on W, 36% on Se, 6% on Cu", "1.71: up, empty, 63% on W, 34% on Se", "0.24: down, filled, 69% on W, 30% on Se", "0.83: down, filled, 63% on W, 35% on Se", "0.88: down, filled, 52% on W, 37% on Se, 10% on Cu", "1.72: down, empty, 63% on W, 34% on Se", "1.94: down, empty, 59% on Se, 29% on Cu, 12% on W"], "r²SCAN+rVV10 with spin–orbit coupling": ["0.09 (×2): filled", "0.44: filled", "0.54 (×2): filled", "0.64: filled", "0.70: filled", "1.12 (×3): empty"]}, "charge_correction_eV": 2.99, "nearest_atoms": ["Cu 0.00 -1.30 -0.14", "Se 0.00 1.12 -1.38", "Se 1.67 -1.52 1.55", "Se -1.67 -1.52 1.55", "Se -1.75 -1.63 -1.76", "Se 1.75 -1.63 -1.76", "W -1.60 2.37 -0.14", "W 1.60 2.37 -0.14", "W 1.69 -3.53 -0.05", "W -1.69 -3.53 -0.05", "Se 3.16 1.31 1.57", "Se -3.16 1.31 1.57", "Se -1.60 4.15 1.63", "Se 1.60 4.15 1.63", "W 3.36 -0.59 -0.08", "W -3.36 -0.59 -0.08", "Se 0.00 -4.43 -1.68", "Se 0.00 -4.39 1.62"], "next_states_found": [{"higher_by_eV": {"HSE06": 0.01}, "net_spin_μB": 1, "structure": "One Cu lies 0.24 Å along the normal and 0.47 Å sideways from a site of W, with 4 Se at 2.34, 2.38, 2.54 and 2.67 Å and 4 W at 2.92, 3.00, 3.24 and 3.51 Å. From it, that site's other neighbours are 1 Se at 3.22 Å. A site of Se is empty, and around it W–W is 3.06 Å, against 3.29 Å in the perfect sheet. The two sites are 2.52 Å apart."}, {"higher_by_eV": {"HSE06": 0.16}, "net_spin_μB": 3, "structure": "One Cu lies 0.09 Å along the normal and 0.52 Å sideways from a site of W, with 5 Se at 2.41 (×4) and 2.76 Å and 4 W at 2.94 (×2) and 3.38 (×2) Å. A site of Se is empty, and around it W–W is 3.01 Å, against 3.29 Å in the perfect sheet. The two sites are 2.52 Å apart."}]}], "lowest_neutral_shapes_of_the_search": [{"method": "r²SCAN+rVV10, roughly, in the small cell", "above_the_lowest_eV": 0.0, "net_spin_μB": 3, "structure": "One Cu lies 0.11 Å along the normal and 0.52 Å sideways from a site of W, with 5 Se at 2.42 (×2), 2.43 (×2) and 2.53 Å and 4 W at 2.92 (×2) and 3.41 (×2) Å. A site of Se is empty, and around it W–W is 3.23 Å, against 3.30 Å in the perfect sheet. The two sites are 2.52 Å apart."}, {"method": "r²SCAN+rVV10, roughly, in the small cell", "above_the_lowest_eV": 0.09, "net_spin_μB": 1, "structure": "One Cu lies 0.27 Å along the normal and 0.51 Å sideways from a site of W, with 4 Se at 2.33 (×2), 2.48 and 2.55 Å and 4 W at 2.91, 2.94, 3.32 and 3.45 Å. From it, that site's other neighbours are 1 Se at 3.36 Å. A site of Se is empty, and around it W–W is 3.13 Å, against 3.30 Å in the perfect sheet. The two sites are 2.53 Å apart."}], "run_times": ["r²SCAN+rVV10 single point in our DFT code (48 atoms): 18 s on 4 vCPUs (AMD EPYC).", "r²SCAN+rVV10 rough relaxations of the search, up to eight in turn, in our DFT code, 24 runs (47 atoms): 92 to 2,631 s each on 4 vCPUs (AMD EPYC 9755).", "relaxations with a learned potential, and not DFT (47 atoms): 7 s on one shared H100.", "r²SCAN+rVV10 single point in our DFT code, 7 runs (107 to 108 atoms): 36 to 313 s each on 16 vCPUs (AMD EPYC, AMD EPYC 9755).", "r²SCAN+rVV10 relaxation in our DFT code, 16 runs (107 atoms): 121 to 784 s each on 16 vCPUs (AMD EPYC 9755, Intel Xeon 6975P-C).", "HSE06 single point in our DFT code (108 atoms): 14 s on one H200.", "HSE06 relaxation in our DFT code, 22 runs (107 atoms): 16 to 47 s each on one H100.", "HSE06 search for a lower electronic state in our DFT code, 7 runs (107 atoms): 47 to 64 s each on one H100.", "r²SCAN+rVV10 search for a lower electronic state in our DFT code, 9 runs (107 atoms): 359 to 1,819 s each on 16 vCPUs (AMD EPYC 9755, Intel Xeon 6975P-C, Intel Xeon Platinum 8488C).", "screened hybrid single point in our DFT code (108 atoms): 24 s on one H100.", "screened hybrid single point with a search for a lower electronic state in our DFT code, 5 runs (107 atoms): 120 to 154 s each on one H100.", "rev-vdW-DF2 single point in our DFT code (108 atoms): 27 s on 16 vCPUs (AMD EPYC).", "rev-vdW-DF2 relaxation with a search for a lower electronic state in our DFT code, 5 runs (107 atoms): 305 to 412 s each on 16 vCPUs (AMD EPYC 9755, Intel Xeon 6975P-C).", "r²SCAN+rVV10 spin–orbit single point in our DFT code (108 atoms): 14 s on one H100.", "r²SCAN+rVV10 spin–orbit single point with a search for a lower electronic state in our DFT code, 5 runs (107 atoms): 43 to 82 s each on one H100."]}